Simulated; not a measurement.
{"formula": "SrHfNi10", "space_group": "Pmmm", "property": "relaxed structure and formation energy", "method": {"name": "r²SCAN", "program": "dft", "known_error": "On magnetic metals in our tests, it missed measured formation enthalpies by 0.08 eV per atom and volumes by 2% on average. Its competing phases and elements may have used any of our builds. Put on one zero, their energies agreed within 0.13 meV per atom in nine of ten, but about one magnetic run in fifty ended in another state."}, "notes": ["A learned potential took the relaxation's first steps, and DFT finished it. No distortion of lower symmetry was looked for, except any that an order of spins or orbitals brings, so the crystal may be unstable against one.", "The values with spin–orbit coupling rest on a further run, with no atom moved and the spins started along c. All the others leave it out.", "The hull is built from a list of measured and predicted phases of these elements, in the same method. Most of those were relaxed by a learned potential and then loosely by DFT, which in a few left the potential's cell as it was.", "In our tests the cohesive energies of 22 transition metals missed by 0.4 eV per atom on average, and a compound carries its elements' errors in proportion.", "The states at the Fermi level are averaged over about 0.1 eV.", "A label such as Ni1 counts that element's sites, in the structure's order.", "Our list of phases has no other structure of this formula, so none was compared.", "r²SCAN can give a metal moments that are too large, or that the real one lacks, and can choose the wrong order."], "structure": {"cell": {"a": 3.91, "b": 4.828, "c": 8.418}, "sites": [["Sr", "1a", 0, 0, 0], ["Hf", "1g", 0, 0.5, 0.5], ["Ni", "1d", 0.5, 0, 0.5], ["Ni", "1f", 0.5, 0.5, 0], ["Ni", "2q", 0, 0, 0.3453], ["Ni", "2r", 0, 0.5, 0.1863], ["Ni", "4v", 0.5, 0.2588, 0.2653]], "relaxed_in": "r²SCAN", "before_relaxation": {"source": "a calculated one from the Alexandria database", "space_group": "Pmmm", "cell": {"a": 3.957, "b": 4.877, "c": 8.483}, "sites": [["Sr", "1a", 0, 0, 0], ["Hf", "1g", 0, 0.5, 0.5], ["Ni", "1d", 0.5, 0, 0.5], ["Ni", "1f", 0.5, 0.5, 0], ["Ni", "2q", 0, 0, 0.346], ["Ni", "2r", 0, 0.5, 0.1874], ["Ni", "4v", 0.5, 0.2584, 0.2651]]}}, "values": {"formation_energy_eV_per_atom": -0.12, "energy_above_hull_meV_per_atom": 57, "cohesive_energy_eV_per_atom": 4.68, "band_gap_eV": 0.0, "states_at_fermi_level_per_eV_per_atom": 0.76, "unenhanced_sommerfeld_coefficient_mJ_per_K2_per_mol_of_atoms": 1.79, "density_g_per_cm3": 8.92, "volume_Å3_per_atom": 13.24, "magnetic_order": "ferromagnetic", "kind_of_order_is_decided_in_this_method": true, "net_moment_μB_per_formula_unit": 3.94, "formation_energy_with_spin_orbit_eV_per_atom": -0.12, "band_gap_with_spin_orbit_eV": 0.0, "states_at_fermi_level_with_spin_orbit_per_eV_per_atom": 0.77, "dimensions_of_bonding": 3, "is_polar": false, "nearest_neighbours_Å": {"Ni–Ni": 2.33, "Hf–Ni": 2.64, "Sr–Ni": 2.88}, "neighbours": {"Sr": "18 Ni at 2.88 to 3.22 Å", "Hf": "18 Ni at 2.64 to 3.11 Å", "Ni1": "8 Ni (4 at 2.34 and 4 at 2.35 Å) and 4 Hf at 3.11 Å [icosahedron]", "Ni2": "8 Ni (4 at 2.51 and 4 at 2.52 Å) and 4 Sr at 3.11 Å [distorted icosahedron]", "Ni3": "9 Ni at 2.35 to 2.76 Å, 2 Hf at 2.74 Å and 1 Sr at 2.91 Å", "Ni4": "8 Ni (4 at 2.37, 2 at 2.51 and 2 at 2.76 Å), 1 Hf at 2.64 Å and 2 Sr at 2.88 Å", "Ni5": "8 Ni at 2.33 to 2.52 Å, 2 Hf at 3.01 Å and 2 Sr at 3.22 Å [icosahedron]"}, "shortest_distances_of_other_pairs_Å": {"Sr–Sr": 3.91, "Hf–Hf": 3.91}, "lowest_mixture_of_other_formulas": [{"formula": "Ni", "share_of_atoms": 0.458}, {"formula": "HfNi3", "space_group": "R-3m", "share_of_atoms": 0.333, "formation_energy_eV_per_atom": -0.498, "structure_is_from": "the Materials Project"}, {"formula": "Sr2Ni3", "space_group": "P-3m1", "share_of_atoms": 0.208, "formation_energy_eV_per_atom": -0.048, "structure_is_from": "OQMD"}], "energy_above_that_mixture_meV_per_atom": 57}, "notes_on_the_results": {"notes": ["The formation energy is relative to fcc Sr (ferromagnetic in r²SCAN, unlike the real metal; the moments lower that metal by about 8 meV per Sr atom), hcp Hf and ferromagnetic fcc Ni."]}, "run_times": {"relaxation_and_ground_state": ["The learned potential PET-OMat, first guess at the structure, which DFT may not use (12 atoms): 9 s on 4 vCPUs (Intel Xeon).", "r²SCAN single point, 12 runs (12 atoms): from 13 s (210 k-points, light settings) to 28 s (550 k-points) on 4 vCPUs (AMD EPYC), summing to 4.7 min.", "r²SCAN single point (12 atoms, 550 k-points, spin-polarised): 16 s on 16 vCPUs (AMD EPYC).", "r²SCAN relaxation, 3 runs (12 atoms): from 11 s (252 k-points, 5 steps) to 38 s (550 k-points, spin-polarised, 4 steps) on 16 vCPUs (AMD EPYC), summing to 68 s.", "r²SCAN single point with band energies (12 atoms, 550 k-points, bands at 261 k-points, spin-polarised): 40 s on 16 vCPUs (AMD EPYC).", "r²SCAN single point with density of states (12 atoms, 120 k-points, 960-point k-mesh for the density of states, spin-polarised): 14 s on 16 vCPUs (AMD EPYC).", "r²SCAN+SOC single point with density of states (12 atoms, 120 k-points, 960-point k-mesh for the density of states): 71 s on 16 vCPUs (AMD EPYC).", "Together these used 75 vCPU-minutes."]}}